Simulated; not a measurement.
{"formula": "RbLiCoO3", "space_group": "Cmcm", "property": "electric field gradients and quadrupole couplings", "method": {"name": "r²SCAN+U (U = 2.3 eV on Co)", "program": "dft", "known_error": "In our tests on 74 crystals, none a known magnet or with a U, 83 quadrupole couplings lay typically 10% from the measured ones, but small ones can be far off, and in four salts with nearly degenerate d orbitals Fe's Mössbauer splittings were mostly 1.6 to 3 times too large."}, "notes": ["The gradients are for atoms at rest. Vzz is the tensor's principal value of largest size. A coupling is the size of eQVzz/h, for the isotope's tabulated quadrupole moment Q (Stone, IAEA, INDC(NDS)-0833, 2021). A site's number counts its element's sites in the structure's order.", "The gradients are those of the magnetic state, whose order, uneven filling of the orbitals or slight distortion can give a site a gradient or an asymmetry that the structure's symmetry forbids. Where it makes a site's atoms differ, the largest is given. An NQR line leaves out the hyperfine field of that order, which would split it.", "The remaining notes are on the crystal's structure and ground state.", "In our tests on oxides, the gap in r²SCAN with a U missed measured ones by 0.5 eV on average, and was about as often too wide as too narrow.", "r²SCAN+U can choose the wrong magnetic order, or give one to a crystal that really has none."], "caution": "The crystal's structure or ground state is in some doubt; see the notes after the results.", "values": {"sites": {"Rb": {"Vzz_1e21_V_per_m2": 8.78, "asymmetry": 0.05, "isotope": "87Rb", "quadrupole_coupling_size_MHz": 28.3, "highest_NQR_line_MHz": 14.2}, "Li": {"Vzz_1e21_V_per_m2": -0.048, "asymmetry": 0.69, "isotope": "7Li", "quadrupole_coupling_size_MHz": 0.047, "highest_NQR_line_MHz": 0.025}, "Co": {"Vzz_1e21_V_per_m2": 6.33, "asymmetry": 0.14, "Vzz_axis": "along b (towards a neighbouring O)", "isotope": "59Co", "quadrupole_coupling_size_MHz": 64.3, "highest_NQR_line_MHz": 13.7}, "O1": {"Vzz_1e21_V_per_m2": 3.5, "asymmetry": 0.24, "isotope": "17O", "quadrupole_coupling_size_MHz": 2.17, "highest_NQR_line_MHz": 0.643}, "O2": {"Vzz_1e21_V_per_m2": -7.11, "asymmetry": 0.38, "isotope": "17O", "quadrupole_coupling_size_MHz": 4.4, "highest_NQR_line_MHz": 1.29}}}, "structure": {"cell": {"a": 5.507, "b": 10.102, "c": 5.377}, "sites": [["Rb", "4c", 0, 0.2328, 0.25], ["Li", "4c", 0, 0.9242, 0.25], ["Co", "4c", 0, 0.5507, 0.25], ["O", "4c", 0, 0.7251, 0.25], ["O", "8e", 0.276, 0, 0]], "relaxed_in": "r²SCAN+U (U = 2.3 eV on Co)", "starting_structure": "a calculated one from the Alexandria database"}, "ground_state": {"method": "r²SCAN+U", "program": "dft", "energy_above_hull_meV_per_atom": 100, "magnetic_order": "antiferromagnetic"}, "notes_on_the_results": {"notes": ["By Löwdin's projections, Co's d orbitals hold 7.03 electrons, and dxy + dx²−y² − (dxz + dyz)/2 − dz² is +0.24, with z along the axis of Vzz. These counts move charge from anions to cations, so they compare only between sites with like neighbours, and to about 0.03 electron. A positive imbalance makes Vzz more positive, but uneven p orbitals, which aren't counted, often outweigh it.", "The remaining notes are on the crystal's structure and ground state.", "The electrons with a U may settle in several states, and this is the lowest that a search found in this cell."]}, "run_times": {"this_property": ["r²SCAN+U single point with electric field gradients (12 atoms, 256 k-points, spin-polarised): 2.2 min on 4 vCPUs (Intel Xeon).", "r²SCAN+U single point (12 atoms, 256 k-points, spin-polarised): 2.8 min on 4 vCPUs (Intel Xeon).", "Together these used 20 vCPU-minutes."]}}